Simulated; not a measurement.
{"formula": "Ca2MgSi2O7", "space_group": "P-42_1m", "property": "quasiparticle band gap", "method": {"name": "G₀W₀ from r²SCAN, without phonons or spin–orbit coupling", "program": "dft", "known_error": "In our tests on 11 crystals to which it gave over 7 eV, G₀W₀ from r²SCAN missed the measured band gap by 0.45 eV on average and by up to 0.9, and was too wide in all five oxides and too narrow in three of four fluorides."}, "notes": ["Excitons absorb light below this gap: by some tens of meV in a covalent semiconductor, by up to several tenths of an eV in an oxide, and by 1 to 4 eV where molecular ions or separate groups, such as NO₂⁻ or VO₄³⁻, hold them.", "The DFT code gives the quasiparticle levels, and our own scripts extrapolate them in plane waves and k-points and interpolate them onto a denser mesh of k-points."], "caution": "Some of these results are doubtful; see the notes after them.", "structure": {"cell": {"a": 7.821, "c": 4.984}, "sites": [["Ca", "4e", 0.1682, 0.6682, 0.4956], ["Mg", "2a", 0, 0, 0], ["Si", "4e", 0.3591, 0.8591, 0.0689], ["O", "2c", 0, 0.5, 0.8141], ["O", "4e", 0.3582, 0.8582, 0.7477], ["O", "8f", 0.0819, 0.1847, 0.7813]], "relaxed_in": "r²SCAN", "starting_structure": "a calculated one from the Materials Project"}, "values": {"band_gap_eV": 7.71, "gap_type": "indirect", "valence_top_at": "Z", "conduction_bottom_at": "Γ", "least_direct_gap_eV": 8.22, "least_direct_gap_at": "Γ", "numerical_error_eV": 0.09, "quasiparticle_weight_at_valence_top": 0.8, "quasiparticle_weight_at_conduction_bottom": 0.86, "gap_between_the_same_states_in_r²SCAN_eV": 5.23, "gap_between_the_same_states_with_bare_exchange_eV": 14.7}, "measured": ["Measured: optical gap 7.0 eV (roughly, between 10 K and room temperature, from the excitation spectra of Eu²⁺)."], "ground_state": {"method": "r²SCAN", "program": "dft", "energy_above_hull_meV_per_atom": 21, "band_gap_eV": 5.23, "magnetic_order": "none"}, "notes_on_the_results": {"notes": ["Those differ slightly, which adds to the error of any difference between the runs, and can by itself fail a check.", "On 16 k-points, with the screening and the empty bands cut off at 100 eV, G₀W₀'s gap is an unconverged 7.14 eV. Extrapolating the mesh, from 8 and 16 points, changes that by −0.01 eV. Extrapolating the basis, by runs with harder PAW files and cutoffs of up to 260 eV on a coarser mesh, and by a remainder that is fitted to higher cutoffs in small cells, changes it by +0.59 eV. The numerical error is about ±0.09 eV, mostly from the basis.", "Leaving out phonons usually makes so wide a gap wider than the real one, but G₀W₀ itself can fall short here, and the two errors then partly cancel: against measured gaps with the phonons' narrowing removed, G₀W₀ from r²SCAN was 0.3 eV too narrow in MgO and 0.9 in LiF."]}, "run_times": {"this_property": ["G₀W₀@r²SCAN quasiparticle energies with their ground state, 3 runs (24 atoms, 772 bands, 100 eV screening cutoff): from 17 s (2 k-points) to 89 s (16 k-points) on 4 vCPUs (AMD EPYC), summing to 2.6 min.", "G₀W₀@r²SCAN quasiparticle energies with their ground state, 2 runs (24 atoms, 2 k-points): 1.9 min (825 bands, 105 eV screening cutoff) and 6.0 min (1,547 bands, 165 eV screening cutoff) on 4 vCPUs (AMD EPYC).", "G₀W₀@r²SCAN quasiparticle energies with their ground state (24 atoms, 2 k-points, 2,982 bands, 260 eV screening cutoff): 8.0 min on 16 vCPUs (AMD EPYC).", "r²SCAN single point with band energies (24 atoms, 45 k-points, bands at 2 k-points): 13 s on 4 vCPUs (AMD EPYC).", "Together these used 2.9 vCPU-hours."]}}